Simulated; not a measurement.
{"series": "Permittivity and gap: perovskite KNbO₃, as a (110) film under biaxial strain", "what_changes": "the strain", "about": "These values are gathered from the members' own records, and the series may have further members that aren't given here. A pair of members is compared in the methods that have both. The methods disagree on it if two put it in opposite orders, each by more than any stated margin, and it's otherwise too close to tell if one is within that margin. Signs are counted likewise. A percentage is null where the mean size is within the margin. Agreement between methods doesn't show that they're right.", "quantities": [{"quantity": "1000 over the static permittivity normal to the film", "methods_and_checks": ["DFT in VASP at 0 K, in small ordered cells, from structures that the learned potential PET-MAD proposed. Each functional has its own relaxations. A ferroelectric cell's permittivity is that of one frozen domain. So a dopant or strain that makes it more polar can lower it here, and yet raise it at room temperature, by bringing the Curie point nearer. No such permittivity has a check against measurements. Of the checks against measurements that bear on such cells, r²SCAN+rVV10 passed 2 and missed 3, as the members' records say."], "members": [{"member": "−2%", "note": "By formal charges, its ions' shifts give a polarisation in µC/cm² of 25.6 in r²SCAN+rVV10, 25.3 in PBEsol and 22.3 in the LDA. Its own record lists a doubt.", "r²SCAN+rVV10": 37.4, "PBEsol": 34.9, "LDA": 26.0}, {"member": "0%", "note": "By formal charges, its ions' shifts give a polarisation in µC/cm² of 25.5 in r²SCAN+rVV10, 24.9 in PBEsol and 19.8 in the LDA. Its own record lists a doubt.", "r²SCAN+rVV10": 29.4, "PBEsol": 27.0, "LDA": 16.3}, {"member": "+2%", "note": "By formal charges, its ions' shifts give a polarisation in µC/cm² of 30.1 in r²SCAN+rVV10, 29.6 in PBEsol and 24.9 in the LDA. Its own record lists a doubt.", "r²SCAN+rVV10": 24.2, "PBEsol": 22.0, "LDA": 11.0}], "agreement": {"margin": 0.4, "all methods": {"on_each_member's_sign": {"agree": 3, "disagree": 0}, "on_each_pair's_order": {"agree": 3, "disagree": 0}}, "PBEsol against r²SCAN+rVV10": {"on_each_member's_sign": {"agree": 3, "disagree": 0}, "on_each_pair's_order": {"agree": 3, "disagree": 0}, "mean_difference": -2.37, "mean_absolute_difference_as_percent_of_the_mean_size": 7.8, "mean_absolute_difference_in_changes_between_members_as_percent_of_their_mean_size": 2.3}, "LDA against r²SCAN+rVV10": {"on_each_member's_sign": {"agree": 3, "disagree": 0}, "on_each_pair's_order": {"agree": 3, "disagree": 0}, "mean_difference": -12.6, "mean_absolute_difference_as_percent_of_the_mean_size": 41.4, "mean_absolute_difference_in_changes_between_members_as_percent_of_their_mean_size": 13.6}}}, {"quantity": "1000 over the mean static permittivity", "methods_and_checks": ["DFT in VASP at 0 K, in small ordered cells, from structures that the learned potential PET-MAD proposed. Each functional has its own relaxations. A ferroelectric cell's permittivity is that of one frozen domain. So a dopant or strain that makes it more polar can lower it here, and yet raise it at room temperature, by bringing the Curie point nearer. No such permittivity has a check against measurements. Of the checks against measurements that bear on such cells, r²SCAN+rVV10 passed 2 and missed 3, as the members' records say."], "members": [{"member": "−2%", "note": "By formal charges, its ions' shifts give a polarisation in µC/cm² of 25.6 in r²SCAN+rVV10, 25.3 in PBEsol and 22.3 in the LDA. Its own record lists a doubt.", "r²SCAN+rVV10": 11.9, "PBEsol": 12.6, "LDA": 16.0}, {"member": "0%", "note": "By formal charges, its ions' shifts give a polarisation in µC/cm² of 25.5 in r²SCAN+rVV10, 24.9 in PBEsol and 19.8 in the LDA. Its own record lists a doubt.", "r²SCAN+rVV10": 24.2, "PBEsol": 22.4, "LDA": 13.5}, {"member": "+2%", "note": "By formal charges, its ions' shifts give a polarisation in µC/cm² of 30.1 in r²SCAN+rVV10, 29.6 in PBEsol and 24.9 in the LDA. Its own record lists a doubt.", "r²SCAN+rVV10": 31.1, "PBEsol": 28.3, "LDA": 15.1}], "agreement": {"margin": 0.4, "all methods": {"on_each_member's_sign": {"agree": 3, "disagree": 0}, "on_each_pair's_order": {"agree": 1, "disagree": 2}}, "PBEsol against r²SCAN+rVV10": {"on_each_member's_sign": {"agree": 3, "disagree": 0}, "on_each_pair's_order": {"agree": 3, "disagree": 0}, "mean_difference": -1.3, "mean_absolute_difference_as_percent_of_the_mean_size": 7.9, "mean_absolute_difference_in_changes_between_members_as_percent_of_their_mean_size": 18.2}, "LDA against r²SCAN+rVV10": {"on_each_member's_sign": {"agree": 3, "disagree": 0}, "on_each_pair's_order": {"agree": 1, "disagree": 2}, "mean_difference": -7.53, "mean_absolute_difference_as_percent_of_the_mean_size": 45.8, "mean_absolute_difference_in_changes_between_members_as_percent_of_their_mean_size": 104.7}}}, {"quantity": "the permittivity between fields of ±1 MV/cm normal to the film", "methods_and_checks": ["DFT in VASP at 0 K, in small ordered cells, from structures that the learned potential PET-MAD proposed. Each functional has its own relaxations. Of the checks against measurements that bear on such cells, r²SCAN+rVV10 passed none and missed 1, as the members' records say."], "members": [{"member": "−2%", "note": "Its own record lists a doubt.", "r²SCAN+rVV10": 26.7, "PBEsol": 28.7, "LDA": 38.8}, {"member": "0%", "note": "Its own record lists a doubt.", "r²SCAN+rVV10": 34.4, "PBEsol": 37.4, "LDA": 70.9}, {"member": "+2%", "note": "The field switches it in the LDA. Its own record lists a doubt.", "r²SCAN+rVV10": 42.4, "PBEsol": 46.7, "LDA": 307.0}], "agreement": {"margin": 1.3, "all methods": {"on_each_member's_sign": {"agree": 3, "disagree": 0}, "on_each_pair's_order": {"agree": 3, "disagree": 0}}, "PBEsol against r²SCAN+rVV10": {"on_each_member's_sign": {"agree": 3, "disagree": 0}, "on_each_pair's_order": {"agree": 3, "disagree": 0}, "mean_difference": 3.1, "mean_absolute_difference_as_percent_of_the_mean_size": 9.0, "mean_absolute_difference_in_changes_between_members_as_percent_of_their_mean_size": 14.6}, "LDA against r²SCAN+rVV10": {"on_each_member's_sign": {"agree": 3, "disagree": 0}, "on_each_pair's_order": {"agree": 3, "disagree": 0}, "mean_difference": 104.0, "mean_absolute_difference_as_percent_of_the_mean_size": 302.6, "mean_absolute_difference_in_changes_between_members_as_percent_of_their_mean_size": 1608.3}}}, {"quantity": "the gap, in eV", "methods_and_checks": ["DFT in VASP at 0 K, in small ordered cells, from structures that the learned potential PET-MAD proposed. Each functional has its own relaxations, but for the hybrids and any G₀W₀, which are on the r²SCAN+rVV10 structures. Of the checks against measurements that bear on such cells, HSE06 passed 1 and missed none, as the members' records say."], "members": [{"member": "−2%", "note": "Its own record lists a doubt.", "r²SCAN+rVV10": 2.35, "PBEsol": 1.9, "LDA": 1.8, "HSE06": 3.3, "dielectric-dependent hybrid": 3.45, "G₀W₀": 3.59}, {"member": "0%", "note": "Its own record lists a doubt.", "r²SCAN+rVV10": 2.61, "PBEsol": 2.15, "LDA": 1.93, "HSE06": 3.57, "dielectric-dependent hybrid": 3.75}, {"member": "+2%", "note": "Its own record lists a doubt.", "r²SCAN+rVV10": 2.65, "PBEsol": 2.19, "LDA": 1.87, "HSE06": 3.61, "dielectric-dependent hybrid": 3.86}], "agreement": {"margin": 0.02, "all methods": {"on_each_member's_sign": {"agree": 3, "disagree": 0}, "on_each_pair's_order": {"agree": 2, "disagree": 1}}, "PBEsol against r²SCAN+rVV10": {"on_each_member's_sign": {"agree": 3, "disagree": 0}, "on_each_pair's_order": {"agree": 3, "disagree": 0}, "mean_difference": -0.457, "mean_absolute_difference_as_percent_of_the_mean_size": 18.0, "mean_absolute_difference_in_changes_between_members_as_percent_of_their_mean_size": 3.3}, "LDA against r²SCAN+rVV10": {"on_each_member's_sign": {"agree": 3, "disagree": 0}, "on_each_pair's_order": {"agree": 2, "disagree": 1}, "mean_difference": -0.67, "mean_absolute_difference_as_percent_of_the_mean_size": 26.4, "mean_absolute_difference_in_changes_between_members_as_percent_of_their_mean_size": 76.7}, "HSE06 against r²SCAN+rVV10": {"on_each_member's_sign": {"agree": 3, "disagree": 0}, "on_each_pair's_order": {"agree": 3, "disagree": 0}, "mean_difference": 0.957, "mean_absolute_difference_as_percent_of_the_mean_size": 37.7, "mean_absolute_difference_in_changes_between_members_as_percent_of_their_mean_size": 3.3}, "dielectric-dependent hybrid against r²SCAN+rVV10": {"on_each_member's_sign": {"agree": 3, "disagree": 0}, "on_each_pair's_order": {"agree": 3, "disagree": 0}, "mean_difference": 1.15, "mean_absolute_difference_as_percent_of_the_mean_size": 45.3, "mean_absolute_difference_in_changes_between_members_as_percent_of_their_mean_size": 36.7}}}]}